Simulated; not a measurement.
{"formula": "Ba3Zn6Si4TeO20", "space_group": "C2/m", "property": "Seebeck coefficient against doping and temperature", "of": {"carriers": "electrons"}, "method": {"name": "Boltzmann equation at a constant relaxation time, on r²SCAN's bands with spin–orbit coupling", "program": "The DFT code and BoltzTraP2 26.3.1", "known_error": "In our only tests with gaps over 1 eV in r²SCAN, on three oxides and TiCoSb, whose gaps reach 2.2 eV, it fell short of all 14 measured coefficients, typically by a third. Our checks add no k-points between the lines that a note describes, so a value can occasionally be off by several times what they show, above all where many bands cross near an edge, as in a supercell."}, "notes": ["Each mass is that of one parabolic band with as many electrons and the same conductivity or Seebeck coefficient.", "The values without an axis are for grains of all orientations side by side. In so low a symmetry the axes are the conductivity's principal ones, which are found anew at each doping and temperature.", "While one sign of carrier conducts, the coefficient depends on how the relaxation time changes with energy, and not on its length. The second set of values has scattering in proportion to the density of states, which in doped crystals missed measurements by more, nearly always falling short, and sometimes had the wrong sign.", "The highest power factor is sought among the dopings of 10¹⁷ to 10²¹ per cm³ that give the coefficient the carriers' own sign, and leave the Fermi level within 0.5 eV of the gap.", "Doping only moves the Fermi level in the static crystal's bands, which is crude at 10²¹ per cm³. Phonon drag and polarons are left out, and whether the crystal can be so doped or so heated isn't calculated.", "The remaining notes are on the crystal's structure and ground state.", "The gap in r²SCAN is typically 20 to 30% too narrow, by our tests."], "caution": "Some of these results are doubtful; see the notes after them.", "values": {"net_doping_per_cm3": [1e+18, 1e+19, 1e+20, 1e+21], "seebeck_coefficient_microvolt_per_K": {"300 K": [-388, -199, -62, null], "600 K": [-479, -284, -114, null], "900 K": [-532, -335, -153, null]}, "seebeck_coefficient_with_scattering_by_density_of_states_microvolt_per_K": {"300 K": [-342, -157, -36, null], "600 K": [-428, -235, -72, null], "900 K": [-478, -282, -103, null]}, "seebeck_coefficient_by_axis_microvolt_per_K": {"best conducting": {"300 K": [-388, -199, -62, null], "600 K": [-478, -284, -113, null], "900 K": [-529, -333, -149, null]}, "second": {"300 K": [-388, -199, -62, null], "600 K": [-480, -285, -115, null], "900 K": [-534, -338, -157, null]}, "third": {"300 K": [-389, -200, -62, null], "600 K": [-479, -284, -114, null], "900 K": [-532, -335, -152, null]}}, "conductivity_over_relaxation_time_1e18_per_ohm_m_s": {"300 K": [0.062, 0.61, 5.6, null], "600 K": [0.059, 0.58, 5.4, null], "900 K": [0.055, 0.54, 5.1, null]}, "conductivity_over_relaxation_time_by_axis_1e18_per_ohm_m_s": {"best conducting": {"300 K": [0.065, 0.64, 5.9, null], "600 K": [0.061, 0.61, 5.6, null], "900 K": [0.057, 0.56, 5.2, null]}, "second": {"300 K": [0.062, 0.61, 5.6, null], "600 K": [0.059, 0.58, 5.4, null], "900 K": [0.055, 0.55, 5.2, null]}, "third": {"300 K": [0.059, 0.58, 5.4, null], "600 K": [0.056, 0.55, 5.2, null], "900 K": [0.052, 0.52, 4.9, null]}}, "fermi_level_above_the_conduction_band_bottom_eV": {"300 K": [-0.05, 0.02, 0.17, null], "600 K": [-0.16, -0.03, 0.15, null], "900 K": [-0.29, -0.11, 0.12, null]}, "conductivity_mass_in_electron_masses": {"300 K": [0.46, 0.46, 0.5, null], "600 K": [0.48, 0.48, 0.52, null], "900 K": [0.51, 0.52, 0.55, null]}, "seebeck_mass_in_electron_masses": {"300 K": [0.44, 0.44, 0.45, null], "600 K": [0.45, 0.45, 0.45, null], "900 K": [0.45, 0.45, 0.45, null]}, "highest_power_factor_over_relaxation_time_1e10_W_per_m_K2_s": {"300 K": 2.7, "600 K": 7.2, "900 K": 12}, "doping_at_that_power_factor_per_cm3": {"300 K": 2e+19, "600 K": 7e+19, "900 K": 1e+20}, "seebeck_coefficient_at_that_power_factor_microvolt_per_K": {"300 K": -136, "600 K": -141, "900 K": -153}, "gap_of_these_bands_eV": 3.47}, "structure": {"cell": {"a": 15.968, "b": 11.499, "c": 5.139, "beta": 107.24}, "sites": [["Ba", "2a", 0, 0, 0], ["Ba", "4i", 0.2873, 0, 0.2514], ["Zn", "4h", 0, 0.3444, 0.5], ["Zn", "8j", 0.1435, 0.2798, 0.1717], ["Si", "8j", 0.1498, 0.131, 0.6575], ["Te", "2b", 0, 0.5, 0], ["O", "4i", 0.1101, 0, 0.5346], ["O", "4i", 0.4298, 0, 0.633], ["O", "8j", 0.0707, 0.3818, 0.8931], ["O", "8j", 0.09, 0.2258, 0.4488], ["O", "8j", 0.141, 0.1362, 0.9639], ["O", "8j", 0.2493, 0.3657, 0.3406]], "relaxed_in": "r²SCAN", "starting_structure": "a calculated one from the Materials Project"}, "ground_state": {"method": "r²SCAN", "program": "dft", "energy_above_hull_meV_per_atom": 0, "magnetic_order": "none"}, "notes_on_the_results": {"notes": ["The bands have a gap of 3.47 eV, against a gap of 3.47 eV without spin–orbit coupling.", "Within 0.3 eV of their bottom, the conduction bands have minima at Γ (one valley).", "The sums count the calculated bands' states within 1.2 eV of the band edges, with BoltzTraP2's limit on the Fermi function's argument (fd._FD_XMAX) set to 60. For the second set, our script finds the mean squared velocity at each energy in bins of 0.005 meV, on up to eight randomly shifted k-meshes.", "BoltzTraP2 interpolated the bands from 930 k-points that symmetry leaves distinct, and misses further points near the edges by about 1 meV. The crystal's lattice planes lie up to 9.2 Å apart, so each k-point near a band edge was put on a line of 16 across the zone, at right angles to those planes. As a check, the sums were repeated with lines of half as many, with other random shifts. That changes the given tables of Seebeck coefficients and conductivities by 1% or less, with a coefficient's size taken as at least 86 μV/K and at most 500.", "A null Seebeck coefficient at one doping is where the Fermi level would lie over 0.5 eV beyond the gap, which wasn't calculated."]}, "run_times": {"this_property": ["r²SCAN+SOC single point with band energies, 3 runs (34 atoms, 24 k-points): from 39 s (bands at 26 k-points) to 1.9 min (bands at 102 k-points) on 16 vCPUs (AMD EPYC), summing to 3.5 min.", "r²SCAN+SOC single point with band energies, 5 runs (34 atoms, 24 k-points): from 2.4 min (bands at 162 k-points) to 7.4 min (bands at 163 k-points) on 16 vCPUs (Intel Xeon), summing to 27 min.", "BoltzTraP2, band interpolation and Boltzmann transport, 2 runs (34 atoms, 14 bands): 19 s (416 irreducible k-points) and 21 s (930 irreducible k-points) on 4 vCPUs (AMD EPYC).", "BoltzTraP2, band interpolation and search for valleys (34 atoms, 14 bands, 122 irreducible k-points): 2 s on 4 vCPUs (Intel Xeon).", "Together these used 8.2 vCPU-hours."]}}